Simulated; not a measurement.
{"formula": "CrPd5Ag2", "space_group": "I4/mmm", "property": "orbital make-up of the electronic states", "method": {"name": "r²SCAN, with Löwdin's projections of the states", "program": "our DFT code", "known_error": "In our tests on 61 crystals, our DFT code and VASP agreed within 0.05 eV on a centre and 1 point on a share nine times in ten, but another choice of orbitals often changes a share by 10 to 60% of itself, and typically moves a centre by 0.1 eV, or by 0.3 for an early metal's d and 0.7 for a metal's p."}, "notes": ["Our DFT code projects the states on free atoms' orbitals, made orthogonal by Löwdin's method, and our own script averages over energy, so counts and shares are approximate.", "A shell's centre is the mean energy of the middle 80% of its filled states, over all its element's atoms, and its marks are the means around their 10% and 90% points. Its count includes its share of the bonds, so a formally empty shell has one too.", "Energies are from the Fermi level, and states are counted down to −12 eV, or −17 for Cr 3d. A shell may have gaps between its marks, so its centre is a mean and needn't be a level. Weight in a distant band can pull a mark far out, and the centre too.", "Densities of states are of both spins, and are converged to about 5%, except beside narrow peaks and in dips. Those at the Fermi level are averaged over about 0.1 eV, so beside a steep edge they take in its tail.", "The rest of the states lies in shells that aren't named, such as most elements' outer s, or in no orbital, as between the atoms. Most metals' empty p shells aren't projected on, so their neighbours' counts and shares take in part of that weight.", "The remaining notes are on the crystal's structure and ground state.", "r²SCAN puts the magnetic metals Cr, Fe and Co too low in energy beside many of their compounds, so one that has been made can seem unstable, most of all where that element is among its competing phases.", "r²SCAN can give a metal moments that are too large, or that the real one lacks, and can choose the wrong order."], "structure": {"cell": {"a": 3.942, "c": 15.829}, "sites": [["Cr", "2a", 0, 0, 0], ["Pd", "2b", 0, 0, 0.5], ["Pd", "8g", 0, 0.5, 0.1198], ["Ag", "4e", 0, 0, 0.2503]], "relaxed_in": "r²SCAN", "starting_structure": "a calculated one from the Alexandria database"}, "values": {"filled_shells": {"Cr 3d": {"electrons_per_atom": 4.8, "centre_eV": -1.81, "lower_mark_eV": -4.1, "upper_mark_eV": -0.3}, "Pd 4d": {"electrons_per_atom": 9.4, "centre_eV": -2.49, "lower_mark_eV": -4.5, "upper_mark_eV": -0.7}, "Ag 4d": {"electrons_per_atom": 9.8, "centre_eV": -4.38, "lower_mark_eV": -5.6, "upper_mark_eV": -2.4}}, "states_at_the_fermi_level_per_eV_per_atom": 0.79, "mean_states_per_eV_per_atom_in_ranges_from_the_fermi_level": {"−1.5 to 0 eV": 1.43, "−0.3 to 0 eV": 1.21, "0 to 0.3 eV": 0.59, "0 to 1.5 eV": 0.38}, "shares_at_the_fermi_level_percent": {"Pd 4d": 66, "Cr 3d": 20, "Ag 4d": 2, "the rest": 12}, "states_at_the_fermi_level_per_eV_per_atom_of_its_element": {"Cr 3d": 1.26, "Pd 4d": 0.83, "Ag 4d": 0.06}}, "ground_state": {"method": "r²SCAN", "program": "our DFT code", "energy_above_hull_meV_per_atom": 11, "magnetic_order": "antiferromagnetic"}, "notes_on_the_results": {"notes": ["Within 1.5 eV of the Fermi level the density of states, per eV and atom and averaged over about 0.1 eV, is highest (1.99) at −1.35 eV. Within 1.5 eV of the Fermi level it is lowest (0.24) at +0.65 eV."]}, "run_times": {"this_property": ["Our DFT code, r²SCAN single point with density of states (16 atoms, 7×7×7 k-mesh, 2,028-point k-mesh for the density of states, spin-polarised): 2.6 min on 16 vCPUs (AMD EPYC)."]}}